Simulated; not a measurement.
{"formula": "Sr2Cu6As3", "space_group": "P-62m", "property": "relaxed structure and formation energy", "method": {"name": "r²SCAN", "program": "dft", "known_error": "On compounds other than oxides and halides in our tests, it missed measured formation enthalpies by 0.06 eV per atom and volumes by 1.6% on average. Its competing phases and elements may have used any of our builds. Put on one zero, their energies agreed within 0.13 meV per atom in nine of ten, but about one magnetic run in fifty ended in another state."}, "notes": ["A learned potential took the relaxation's first steps, and DFT finished it. No distortion of lower symmetry was looked for, except any that an order of spins or orbitals brings, so the crystal may be unstable against one.", "The hull is built from a list of measured and predicted phases of these elements, in the same method. Most of those were relaxed by a learned potential and then loosely by DFT, which in a few left the potential's cell as it was.", "In our tests the cohesive energies of 22 transition metals missed by 0.4 eV per atom on average, and a compound carries its elements' errors in proportion.", "The states at the Fermi level are averaged over about 0.1 eV.", "A label such as Cu1 counts that element's sites, in the structure's order.", "The formation energy is relative to fcc Sr (ferromagnetic in r²SCAN, unlike the real metal; the moments lower that metal by about 8 meV per Sr atom), fcc Cu and black As (not its usual form).", "Our list of phases has no other structure of this formula, so none was compared."], "values": {"formation_energy_eV_per_atom": -0.461, "energy_above_hull_meV_per_atom": 74, "cohesive_energy_eV_per_atom": 3.69, "band_gap_eV": 0.0, "states_at_fermi_level_per_eV_per_atom": 0.24, "unenhanced_sommerfeld_coefficient_mJ_per_K2_per_mol_of_atoms": 0.56, "density_g_per_cm3": 6.13, "volume_Å3_per_atom": 19.24, "magnetic_order": "none", "dimensions_of_bonding": 3, "is_polar": false, "nearest_neighbours_Å": {"Cu–As": 2.39, "Sr–As": 3.22}, "neighbours": {"Sr": "6 As at 3.22 Å [SrAs₆ trigonal prism]", "Cu1": "2 As at 2.45 Å and 6 Cu (2 at 2.51 and 4 at 2.57 Å)", "Cu2": "3 As (2 at 2.39 and 1 at 3.35 Å) and 6 Cu (4 at 2.57 and 2 at 2.72 Å)", "As": "5 Cu (2 at 2.39, 2 at 2.45 and 1 at 3.35 Å) and 4 Sr at 3.22 Å"}, "shortest_distances_of_other_pairs_Å": {"Sr–Cu": 3.25}, "lowest_mixture_of_other_formulas": [{"formula": "SrCu2As2", "space_group": "P4/nmm", "share_of_atoms": 0.455, "formation_energy_eV_per_atom": -0.609, "structure_is_by_analogy": true}, {"formula": "SrCuAs", "space_group": "P6_3/mmc", "share_of_atoms": 0.273, "formation_energy_eV_per_atom": -0.944, "structure_is_from": "the Materials Project"}, {"formula": "Cu", "share_of_atoms": 0.273}], "energy_above_that_mixture_meV_per_atom": 74}, "structure": {"cell": {"a": 7.666, "c": 4.159}, "sites": [["Sr", "2c", "1/3", "2/3", 0], ["Cu", "3f", 0.1894, 0, 0], ["Cu", "3g", 0.7955, 0, 0.5], ["As", "3g", 0.3588, 0, 0.5]], "relaxed_in": "r²SCAN", "before_relaxation": {"source": "a calculated one from the Alexandria database", "space_group": "P-62m", "cell": {"a": 7.664, "c": 4.18}, "sites": [["Sr", "2c", "1/3", "2/3", 0], ["Cu", "3f", 0.1907, 0, 0], ["Cu", "3g", 0.781, 0, 0.5], ["As", "3g", 0.3625, 0, 0.5]]}}, "notes_on_the_results": {"notes": ["Through its 6 As, Sr shares faces with 2 Sr, edges with 3 Sr and 9 Cu, and corners with 6 Sr (Sr–As–Sr 141°) and 12 Cu. Through its 2 As, Cu1 shares edges with 2 Sr, and corners with 4 Sr and 8 Cu (Cu–As–Cu 64 to 122°). Through its 3 As, Cu2 shares edges with 4 Sr, and corners with 4 Sr and 12 Cu (Cu–As–Cu 64 to 145°).", "No lower state came from starting with parallel spins."]}, "run_times": {"relaxation_and_ground_state": ["The learned potential PET-MAD, first guess at the structure, which DFT may not use (11 atoms): 15 s on 4 vCPUs (AMD EPYC).", "r²SCAN single point, 5 runs (11 atoms): from 15 s (225 k-points, light settings) to 36 s (588 k-points) on 4 vCPUs (Intel Xeon), summing to 2.2 min.", "r²SCAN relaxation (11 atoms, 225 k-points, 5 steps): 17 s on 16 vCPUs (Intel Xeon).", "r²SCAN single point with band energies (11 atoms, 250 k-points, bands at 120 k-points): 14 s on 16 vCPUs (AMD EPYC).", "Together these used 18 vCPU-minutes."]}}